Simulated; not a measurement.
{"molecule": "NbI5", "what": "The cross section and rate for the ionisation of niobium pentaiodide by electrons, with its polarisability, in the gas", "formula": "I5Nb", "about": "Each species is calculated as one molecule in vacuum, in its lowest form found. Molecules are chosen to fill series, and some have never been made.", "series": ["The ions of MI5, in the gas", "The ions of NbX5, in the gas", "The ions of NbIₙ, in the gas"], "method": {"structure": "The lowest form found of the neutral, a singlet, from starts that the learned potential OrbMol-v2 proposed. It was relaxed in ωB97X-D3(BJ), in PySCF.", "cross_section": "The binary-encounter-Bethe (BEB) model of Kim and Rudd (Phys. Rev. A 50, 3954), a formula with no fitted constant, on the binding and kinetic energies of Hartree–Fock orbitals from PySCF 2.15.1. Those are in def2-TZVP. The level with the largest share (70%) of the orbital that ωB97X-D3(BJ)'s ion lacks is moved to ωB97M-V's vertical ionisation energy, as is any that lies above that, and the others keep Hartree–Fock's energies, which are often too deep. The rates depend strongly on those levels, so they're rougher than the peak. It's the total over all the ions that a collision gives, but leaves out excitation followed by autoionisation. Orbitals of like energies are listed together. Atoms beyond Ne have that basis uncontracted, and SBKJC core potentials, after Huo and Kim (Chem. Phys. Lett. 319, 576). Ionisation from those cores is left out.", "on_G₀W₀'s_levels": "The same sum, on ωB97X-D3(BJ)'s orbitals in that basis, with their binding energies from PySCF's G₀W₀ (density-fitted, by analytic continuation), and with no level moved. Each estimates a band of the photoelectron spectrum, without spin–orbit coupling, though beyond about 20 eV a real band often breaks up into satellites. Levels that DFT puts deeper than 40 eV only keep DFT's energies, and are marked so. A level's make-up is Löwdin's, in the free atoms' orbitals.", "dipole_and_polarisability": "ωB97M-V without its VV10 term, in PySCF, with all electrons in x2c-TZVPPall and diffuse functions. The polarisability is the electronic part alone, from the dipole in small static fields."}, "checks_against_measurements": ["On 1 measured peak cross section of a transition metal's compound, BEB on Hartree–Fock's levels is off by 0.30 Å² (2.0%), but that is too few to judge. BEB on G₀W₀'s levels is off by 9.7%.", "The rates, and the cross sections away from the peak, aren't checked.", "On 23 measured first photoelectron bands of transition metals' compounds (mostly closed shells), G₀W₀ is off by a mean of 0.25 eV (2.6%) and at most 0.7 eV, which passes the limit of 5% that was set beforehand. Their deeper levels aren't checked.", "On 16 measured polarisabilities (of hydrides, halides, three metallocenes and OsO4), ωB97M-V is off by a mean of 0.31 Å³ (3.6%), which passes the limit of 6% that was set beforehand, as do its trends. It had no case like this one, so this counts as unchecked."], "vertical_ionisation_energy_eV": {"ωB97M-V": 8.7, "PBE0-D3(BJ)": 8.36, "r²SCAN-D4": 8.19, "B2GP-PLYP-D3(BJ)": 8.46, "CCSD(T)": 8.51}, "Hartree–Fock_orbitals_[binding_eV,kinetic_eV,electrons]": [[9.4, 15.2, 4, "moved to the ionisation energy"], [9.8, 15.8, 2], [10.0, 14.4, 4], [10.5, 13.6, 2], [11.8, 12.6, 4], [12.1, 14.1, 2], [12.7, 13.5, 4], [12.9, 20.9, 4], [13.3, 21.9, 2], [13.6, 16.3, 2], [24.3, 11.6, 4], [24.7, 11.6, 4], [25.4, 9.7, 2], [50.3, 46.0, 6], [80.0, 31.3, 2]], "BEB_cross_section_Å²": {"10 eV": 0.784, "12 eV": 3.42, "15 eV": 9.15, "20 eV": 17.0, "30 eV": 25.3, "50 eV": 29.7, "70 eV": 29.2, "100 eV": 26.7, "200 eV": 19.5, "500 eV": 10.7, "1000 eV": 6.33}, "its_peak": {"eV": 55, "Å²": 29.8}, "BEB_rate_coefficient_for_Maxwellian_electrons_m³_per_s": {"kT = 2 eV": {"value": 1.7e-15, "with_the_methods'_highest_and_lowest_ionisation_energies": [1.7e-15, 2.1e-15]}, "kT = 3 eV": {"value": 1.2e-14, "with_the_methods'_highest_and_lowest_ionisation_energies": [1.2e-14, 1.3e-14]}, "kT = 5 eV": {"value": 6.4e-14, "with_the_methods'_highest_and_lowest_ionisation_energies": [6.4e-14, 6.8e-14]}, "kT = 10 eV": {"value": 2.7e-13, "with_the_methods'_highest_and_lowest_ionisation_energies": [2.7e-13, 2.8e-13]}}, "on_G₀W₀'s_levels": {"G₀W₀_levels_[binding_eV,kinetic_eV,electrons,make-up]": [[8.9, 15.4, 4, "99% I 5p"], [9.3, 15.1, 6, "99% I 5p"], [9.8, 13.8, 2, "100% I 5p"], [10.9, 12.9, 4, "95% I 5p"], [11.1, 14.2, 2, "96% I 5p"], [11.6, 15.0, 4, "72% I 5p, 27% Nb 4d"], [11.7, 21.8, 4, "63% I 5p, 32% Nb 4d"], [11.9, 23.2, 2, "58% I 5p, 34% Nb 4d"], [12.3, 15.6, 2, "78% I 5p"], [20.7, 11.7, 4, "92% I 5s"], [21.1, 11.7, 4, "94% I 5s"], [21.6, 9.9, 2, "78% I 5s, 20% Nb 5s"], [44.7, 45.7, 6, "98% Nb 4p", "DFT's"], [70.1, 31.3, 2, "97% Nb 4s", "DFT's"]], "BEB_cross_section_Å²": {"10 eV": 1.15, "12 eV": 4.74, "15 eV": 11.8, "20 eV": 20.3, "30 eV": 29.5, "50 eV": 33.8, "70 eV": 33.0, "100 eV": 29.9, "200 eV": 21.6, "500 eV": 11.8, "1000 eV": 6.95}, "its_peak": {"eV": 52, "Å²": 33.9}, "BEB_rate_coefficient_for_Maxwellian_electrons_m³_per_s": {"kT = 2 eV": 2.3e-15, "kT = 3 eV": 1.5e-14, "kT = 5 eV": 7.9e-14, "kT = 10 eV": 3.2e-13}, "agreement": "Its first level, at 8.85 eV, is 2% below ωB97M-V's vertical ionisation energy without its spin–orbit shift. Its peak is 14% above that on Hartree–Fock's levels, and its rate at kT = 3 eV is 27% above theirs."}, "in_ωB97M-V": {"dipole_moment_D": 0.02, "mean_polarisability_Å³": 35.2}, "atoms_in_ωB97X-D3(BJ)_Å": "Nb 0.000 0.000 0.000; I 0.370 1.719 -1.914; I 2.576 -0.581 -0.025; I -2.576 0.581 0.019; I -0.565 -2.473 -0.560; I 0.194 0.753 2.478", "notes_on_the_results": {"doubts": ["The spin–orbit shift, which is only rough for a transition metal's ions, is 0.30 eV for the vertical ionisation energy."]}, "run_times": ["ωB97X-D3(BJ) relaxations of a neutral species, with its vibrations, and its single points in four functionals and with spin–orbit coupling, and its ions at that structure, its Hartree–Fock orbitals and its dipole in small fields, in PySCF (6 atoms): 1,794 s on 16 vCPUs (AMD EPYC).", "ωB97X-D3(BJ) single points of a neutral and its cation, with the neutral's Hartree–Fock orbitals and G0W0 levels, in PySCF (6 atoms): 311 s on 16 vCPUs (Intel Xeon)."]}